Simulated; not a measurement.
{"series": "The extrinsic stacking fault on (1 1 1), with the vector 1/6[1 1 -2] on each of two planes, in fcc conductors", "what_changes": "the conductor", "about": "These values are gathered from the members' own records, and the series may have further members that aren't given here. A pair of members is compared in the methods that have both. The methods disagree on it if two put it in opposite orders, each by more than any stated margin, and it's otherwise too close to tell if one is within that margin. Signs are counted likewise. A percentage is null where the mean size is within the margin. Agreement between methods doesn't show that they're right.", "quantities": [{"quantity": "the specific resistance at 300 K, in fΩ m²", "methods_and_checks": ["Plane-wave DFT, of a sharp fault that r²SCAN relaxed. A resistance is from the Landauer transmission, and leaves out the perfect crystals' ballistic one. This method missed its lab check. Aluminium's coherent twin resisted 9 times as much as in its one measurement, in each of two programs. Stacking faults in Al and Au differed from uncertain measurements by a factor of 1.5 on average. These energies haven't been compared with measurements."], "members": [{"member": "Cu (fcc)", "r²SCAN": 0.0333, "PBEsol": 0.0359, "LAK": 0.0344}, {"member": "Al (fcc)", "r²SCAN": 0.131, "PBEsol": 0.117, "LAK": 0.13}, {"member": "Au (fcc)", "r²SCAN": 0.0406, "PBEsol": 0.0471, "LAK": 0.0343, "PBEsol+SOC": 0.0692}, {"member": "Ir (fcc)", "r²SCAN": 0.107, "PBEsol": 0.106, "LAK": 0.111, "PBEsol+SOC": 0.177}, {"member": "Rh (fcc)", "r²SCAN": 0.0678, "PBEsol": 0.071, "LAK": 0.0658}], "agreement": {"margin": 0.005, "all methods": {"on_each_member's_sign": {"agree": 5, "disagree": 0}, "on_each_pair's_order": {"agree": 9, "disagree": 0, "too_close_to_tell": 1}}, "PBEsol against r²SCAN": {"on_each_member's_sign": {"agree": 5, "disagree": 0}, "on_each_pair's_order": {"agree": 10, "disagree": 0}, "mean_difference": -0.00054, "mean_absolute_difference_as_percent_of_the_mean_size": 7.2, "mean_absolute_difference_in_changes_between_members_as_percent_of_their_mean_size": 17.3}, "LAK against r²SCAN": {"on_each_member's_sign": {"agree": 5, "disagree": 0}, "on_each_pair's_order": {"agree": 9, "disagree": 0, "too_close_to_tell": 1}, "mean_difference": -0.00084, "mean_absolute_difference_as_percent_of_the_mean_size": 3.8, "mean_absolute_difference_in_changes_between_members_as_percent_of_their_mean_size": 9.1}, "PBEsol+SOC against r²SCAN": {"on_each_member's_sign": {"agree": 2, "disagree": 0}, "on_each_pair's_order": {"agree": 1, "disagree": 0}, "mean_difference": 0.0493, "mean_absolute_difference_as_percent_of_the_mean_size": 66.8, "mean_absolute_difference_in_changes_between_members_as_percent_of_their_mean_size": 62.3}}}, {"quantity": "the energy, in J/m²", "methods_and_checks": ["Plane-wave DFT, of a sharp fault that r²SCAN relaxed. A resistance is from the Landauer transmission, and leaves out the perfect crystals' ballistic one. This method missed its lab check. Aluminium's coherent twin resisted 9 times as much as in its one measurement, in each of two programs. Stacking faults in Al and Au differed from uncertain measurements by a factor of 1.5 on average. These energies haven't been compared with measurements."], "members": [{"member": "Cu (fcc)", "r²SCAN": 0.053, "PBEsol": 0.05, "RPBE": 0.042}, {"member": "Al (fcc)", "r²SCAN": 0.138, "PBEsol": 0.115, "RPBE": 0.109}, {"member": "Au (fcc)", "r²SCAN": 0.033, "PBEsol": 0.034, "RPBE": 0.026}, {"member": "Ir (fcc)", "r²SCAN": 0.409, "PBEsol": 0.366, "RPBE": 0.337}, {"member": "Rh (fcc)", "r²SCAN": 0.237, "PBEsol": 0.214, "RPBE": 0.186}], "agreement": {"margin": 0.02, "all methods": {"on_each_member's_sign": {"agree": 5, "disagree": 0}, "on_each_pair's_order": {"agree": 9, "disagree": 0, "too_close_to_tell": 1}}, "PBEsol against r²SCAN": {"on_each_member's_sign": {"agree": 5, "disagree": 0}, "on_each_pair's_order": {"agree": 9, "disagree": 0, "too_close_to_tell": 1}, "mean_difference": -0.0182, "mean_absolute_difference_as_percent_of_the_mean_size": 10.7, "mean_absolute_difference_in_changes_between_members_as_percent_of_their_mean_size": 11.5}, "RPBE against r²SCAN": {"on_each_member's_sign": {"agree": 5, "disagree": 0}, "on_each_pair's_order": {"agree": 9, "disagree": 0, "too_close_to_tell": 1}, "mean_difference": -0.034, "mean_absolute_difference_as_percent_of_the_mean_size": 19.5, "mean_absolute_difference_in_changes_between_members_as_percent_of_their_mean_size": 18.2}}}]}